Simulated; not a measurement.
{"formula": "SiC", "space_group": "P6_3mc", "property": "point defect", "of": {"defect": "La on Si's site", "site": ["Si", "2a", 0, 0, 0]}, "method": {"name": "HSE06 supercell at one k-point, with the atoms relaxed from where r²SCAN left them after a search in PBEsol, and corrected for its size, with r²SCAN's changes of energy in a larger supercell of 184 atoms", "program": "VASP 6.6.1, with our DFT code for the band gap and the permittivities, and pydefect 0.10.1 for the correction", "known_error": "This sort of defect wasn't checked systematically, but donors' levels deeper than 0.1 eV were 0.3 eV from measured ones on average, and anion vacancies' 0.5 eV; those tests had no larger supercell and no relaxation in the hybrid. This method failed a later check on impurities of many sorts, though it would have passed without the cases in Ge. It missed 11 of 52 measured levels, and we allowed at most a fifth. With each missed one put at a band edge, it was off by 17% of the gap on average, and a guess of mid-gap by 24%. That leaves out 54 more, which it hadn't settled or hadn't been run for. Of the 33 in hosts other than Ge it missed 2, and was off by 9%, against that guess's 24%."}, "notes": ["Each charge's spin was chosen at a k-point that splits degenerate levels, and in PBEsol unless another came close there, so a higher one may be the true one. Only the nearest neighbours are listed, so longer bonds may be left out. An element's sites are numbered in the order in which the structure lists them.", "The remaining notes are on the crystal's structure and ground state.", "A crystal with this formula and space group has been made, but this one began from another, predicted structure, and needn't have the same arrangement of atoms.", "The gap in r²SCAN is typically 20 to 30% too narrow, by our tests."], "caution": "Some of these results are doubtful; see the notes after them.", "values": {"host_band_gap_eV": 3.14, "stable_charges": [2, 1, 0, -1], "transition_levels": [{"charges": "+2/+1", "above_valence_band_eV": 0.24, "below_conduction_band_eV": 2.9}, {"charges": "+1/0", "above_valence_band_eV": 0.53, "below_conduction_band_eV": 2.61}, {"charges": "0/-1", "above_valence_band_eV": 1.1, "below_conduction_band_eV": 2.05}], "capture_of_a_carrier": {"charge_before": 0, "captures": "electron", "zero_phonon_line_eV": 2.05, "relaxation_energy_eV": 0.46, "mean_phonon_energy_meV": 69, "huang_rhys_factor": 6.7, "classical_barrier_to_nonradiative_capture_eV": 1.36, "emission_peak_if_radiative_eV": 1.58, "emission_width_at_300_K_eV": 0.45}}, "structure": {"cell": {"a": 3.078, "c": 10.076}, "sites": [["Si", "2a", 0, 0, 0], ["Si", "2b", "1/3", "2/3", 0.2501], ["C", "2a", 0, 0, 0.1874], ["C", "2b", "1/3", "2/3", 0.4381]], "relaxed_in": "r²SCAN", "starting_structure": "a calculated one from the Alexandria database"}, "ground_state": {"method": "r²SCAN", "program": "our DFT code", "energy_above_hull_meV_per_atom": 0, "magnetic_order": "none"}, "notes_on_the_results": {"notes": ["Charges from +3 to −1 were calculated, in a supercell of 96 atoms whose images lie 10.1 Å apart. There, at one mean-value k-point, away from Γ, VASP relaxed 48 defect structures with PBEsol, and then, with r²SCAN, the best at each charge that the defect held. A relaxation stops, often at its first step in the second functional, once it is predicted to gain under 4 meV more in the first or 8 meV in the second, and that gain is counted. One that runs out of steps may have up to 50 meV left. The size correction (after Kumagai and Oba) uses a static permittivity of 9.8 to 10.4 by axis. Each of two sites of Si had its own search through the charges. The numbers here are for the site Si1, on which the defect costs least in r²SCAN, to within 0.05 eV, at a charge of 0.", "VASP then relaxed the perfect cell and six of the defect's structures in HSE06, on the same lattice. The perfect cell's atoms hardly moved. The valence-band top is the perfect cell's highest level, moved by r²SCAN's step from its k-point to the true top, and the gap of 3.1 eV is HSE06's by our DFT code.", "With r²SCAN, VASP also relaxed the states that are stable or nearly so in a larger supercell, of 184 atoms whose images lie 13.0 Å apart, and corrected them likewise. That changed their energies by −0.16 eV at +3, −0.14 eV at +2, −0.07 eV at +1, −0.09 eV at 0 and −0.18 eV at −1. HSE06 wasn't run in that cell, and its energies at those charges are given the same changes.", "As the Fermi level rises through the gap, the defect's charge goes from +2 to +1, then 0, then −1. (+2/+1) lies 0.24 eV above the valence-band top and 2.90 eV below the conduction-band bottom. (+1/0) lies 0.53 eV above the valence-band top and 2.61 eV below the conduction-band bottom. (0/−1) lies 1.10 eV above the valence-band top and 2.05 eV below the conduction-band bottom.", "Counting from the valence-band top, the study from r²SCAN's energies, in the same gap, has (+2/+1) at 0.33 eV; (+1/0) at 0.76 eV; (0/−1) at 1.30 eV.", "At a charge of −1, it has 4 C at 2.30 to 2.34 Å, where Si had 4 C at 1.88 Å. At a charge of 0, with one unpaired electron and 49% of the atoms' spin on one C, it has 4 C at 2.29 to 2.34 Å, where Si had 4 C at 1.88 Å. At a charge of +1, with two unpaired electrons and 72% of the atoms' spin on three C and one La, it has 4 C at 2.27 to 2.38 Å, where Si had 4 C at 1.88 Å. At a charge of +2, with three unpaired electrons and 72% of the atoms' spin on three C and one La, it has 4 C at 2.28 to 2.37 Å, where Si had 4 C at 1.88 Å.", "The defect's own relaxation in HSE06 gained 0.01 eV at +3, 0.12 eV at +2, 0.01 eV at +1, 0.01 eV at 0 and 0.00 eV at −1.", "At a charge of 0 the defect can capture an electron from the conduction-band bottom, which frees 2.05 eV. The atoms then move, by 2.5 amu^½ Å in mass-weighted distance, and give 0.46 eV to phonons, so the emission peaks at 1.58 eV. Of that relaxation, 0.09 eV is the correction for the cell's size, mostly for the ions' polarisation beyond it. The motion and its forces are only those within the cell. By the forces that set off that motion, the phonons' mean energy is 69 meV, and so the Huang–Rhys factor is 6.7. That makes the band 0.42 eV wide at half its height in the cold, and 0.45 eV at 300 K. The two states' parabolas cross 1.4 eV up, which is the classical barrier to capture without light. Any error in HSE06's gap passes into these energies. Stiff modes rule the phonons' mean energy, so the Huang–Rhys factor is a lower bound. In our one test, HSE06 put the emission of C in GaN 0.6 eV too low.", "Where La has a partly filled d or f shell, its levels are less sure, since its starting structures and spins come from semilocal functionals, and a hybrid too can misplace such a shell. That near the valence-band top, and at so high a charge, (+2/+1) may not lie in the gap at all, given the error of the correction for the cell's size.", "The levels on the other site are only for information, and are from r²SCAN's energies in the first supercell, counted from HSE06's valence-band top. On Si2 it costs 0.60 eV more in mid-gap, and has (+2/+1) at 0.45 eV; (+1/0) at 0.87 eV; (0/−1) at 1.54 eV.", "In r²SCAN another spin lay about as low at a charge of +1. The hybrid may not have been run with that spin, so such a charge may be more stable than it seems here.", "HSE06 often makes so wide a gap too narrow, by a few tenths of an eV or, in the widest, by over 2 eV, so levels may lie further from one edge or both than is given, and one just inside the true gap may be missed.", "The functionals r²SCAN, HSE06 and DD-RSH-CAM agree that this defect can turn positive (a donor level) or negative (an acceptor level), and that it is stable at a charge of +2, +1, 0 and −1. A level counts here however deep it is, and needn't dope the crystal. Of the levels that can be compared, (+1/0) differs most: r²SCAN, HSE06 and DD-RSH-CAM put it 25%, 17% and 21% of the way up their gaps, and differ by 8% of the gap. These results aren't independent: each hybrid starts from r²SCAN's structures and spins and tries no other charge, and r²SCAN takes HSE06's band edges.", "Across a series of dopants on Si's site in this crystal, r²SCAN, HSE06 and DD-RSH-CAM agree on the trend of the levels that all three give as values. Among 8 dopants, 39 pairs of those levels have the same charges and lie at least 5% of the gap apart in some functional, and all three put 39 of these pairs in the same order. That leaves out any level that one of them doesn't settle, on which they may agree less. On whether a dopant can turn positive, negative, both or neither anywhere in the gap, they agree for 6 of the 8 whose stable charges all three give."]}, "run_times": {"this_property": ["Our DFT code, r²SCAN single point (8 atoms, 192 k-points): 10 s on 4 vCPUs (Intel Xeon).", "Our DFT code, HSE06 single point with band energies (8 atoms, 192 k-points, bands at 2 k-points): 10 s on 16 vCPUs (Intel Xeon).", "Our DFT code, r²SCAN single point with band energies (8 atoms, 300 k-points, bands at 4 k-points): 7 s on 4 vCPUs (Intel Xeon).", "Our DFT code, r²SCAN DFPT Γ-point phonons, permittivity and Born charges with their ground state (8 atoms, 192 k-points, further k-points of its own for the field's response): 13 s on 16 vCPUs (Intel Xeon).", "pydefect, finite-size charge corrections, 81 runs: 1 to 5 s each on 4 vCPUs (AMD EPYC), summing to 3.4 min.", "Its runs, timed or not, include those on the perfect crystal, and the semilocal search for the defect's structures."]}}